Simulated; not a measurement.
{"formula": "MgNi", "space_group": "Fd-3m", "property": "relaxed structure and formation energy", "method": {"name": "r²SCAN", "program": "dft", "known_error": "On magnetic metals in our tests, it missed measured formation enthalpies by 0.08 eV per atom and volumes by 2% on average. Its competing phases and elements may have used any of our builds. Put on one zero, their energies agreed within 0.13 meV per atom in nine of ten, but about one magnetic run in fifty ended in another state."}, "notes": ["A learned potential took the relaxation's first steps, and DFT finished it. No distortion of lower symmetry was looked for, except any that an order of spins or orbitals brings, so the crystal may be unstable against one.", "The hull is built from a list of measured and predicted phases of these elements, in the same method. Most of those were relaxed by a learned potential and then loosely by DFT, which in a few left the potential's cell as it was.", "In our tests the cohesive energies of 22 transition metals missed by 0.4 eV per atom on average, and a compound carries its elements' errors in proportion.", "The states at the Fermi level are averaged over about 0.1 eV.", "A label such as Ni1 counts that element's sites, in the structure's order.", "The formation energy is relative to hcp Mg and ferromagnetic fcc Ni."], "caution": "Some of these results are doubtful; see the notes after them.", "values": {"formation_energy_eV_per_atom": -0.137, "energy_above_hull_meV_per_atom": 8, "cohesive_energy_eV_per_atom": 3.32, "band_gap_eV": 0.0, "states_at_fermi_level_per_eV_per_atom": 0.72, "unenhanced_sommerfeld_coefficient_mJ_per_K2_per_mol_of_atoms": 1.69, "density_g_per_cm3": 4.67, "volume_Å3_per_atom": 14.76, "magnetic_order": "antiferromagnetic", "kind_of_order_is_decided_in_this_method": false, "net_moment_μB_per_formula_unit": 0.0, "dimensions_of_bonding": 3, "is_polar": false, "nearest_neighbours_Å": {"Ni–Ni": 2.4, "Mg–Ni": 2.74}, "neighbours": {"Mg": "6 Ni (2 at 2.74, 2 at 2.75 and 2 at 2.77 Å) and 8 Mg (4 at 2.90 and 4 at 3.23 Å)", "Ni1": "6 Ni at 2.40 Å and 6 Mg at 2.77 Å [icosahedron]", "Ni2": "6 Ni (3 at 2.40 and 3 at 2.51 Å) and 6 Mg (3 at 2.74 and 3 at 2.75 Å) [icosahedron]"}, "lowest_mixture_of_other_formulas": [{"formula": "Mg2Ni", "space_group": "P6_222", "share_of_atoms": 0.5, "formation_energy_eV_per_atom": -0.123, "structure_is_from": "the Materials Project"}, {"formula": "MgNi2", "space_group": "P6_3/mmc", "share_of_atoms": 0.5, "formation_energy_eV_per_atom": -0.167, "structure_is_from": "the Materials Project"}], "energy_above_that_mixture_meV_per_atom": 8}, "structure": {"origin_choice": 2, "cell": {"a": 11.233}, "sites": [["Mg", "48f", 0.4215, 0.125, 0.125], ["Ni", "16c", 0, 0, 0], ["Ni", "32e", 0.2039, 0.2039, 0.2039]], "relaxed_in": "r²SCAN", "before_relaxation": {"source": "a guess, made by putting other elements into another crystal's structure, and relaxing or resizing it with learned potentials", "space_group": "Fd-3m", "origin_choice": 2, "cell": {"a": 11.224}, "sites": [["Mg", "48f", 0.4203, 0.125, 0.125], ["Ni", "16c", 0, 0, 0], ["Ni", "32e", 0.204, 0.204, 0.204]]}}, "notes_on_the_results": {"notes": ["Learned potentials relaxed some other structures of this formula and put them higher, and DFT didn't calculate them, so one may still be lower. The nearest are in space groups Pm-3m and P4/mmm, and are estimated to lie about 50 and 50 meV per atom higher.", "The relaxed crystal is itself among the listed phases, one built by analogy with a form of MgCo.", "The magnetic order is undecided, since the lowest states are too close to rank with confidence. Only some starts reach its moments, and DFT often gives such a metal moments that the real one lacks, so this one's may not be real."]}, "run_times": {"relaxation_and_ground_state": ["The learned potential PET-OMat, first guess at the structure, which DFT may not use (24 atoms): 6 s on 4 vCPUs (AMD EPYC).", "r²SCAN single point, 6 runs (24 atoms): from 20 s (5×5×5 k-mesh, light settings) to 1.9 min (5×5×5 k-mesh, spin-polarised, light settings) on 4 vCPUs (Intel Xeon), summing to 4.7 min.", "r²SCAN single point, 7 runs: from 5 s (24 atoms, 7×7×7 k-mesh) to 3.8 min (48 atoms, 64 k-points, spin-polarised, light settings) on 16 vCPUs, summing to 8.2 min.", "r²SCAN relaxation, 2 runs (24 atoms, 5×5×5 k-mesh, spin-polarised, 5 steps): 24 to 26 s each on 16 vCPUs (Intel Xeon).", "r²SCAN single point with band energies (48 atoms, 216 k-points, bands at 58 k-points, spin-polarised): 2.5 min on 16 vCPUs (AMD EPYC).", "Together these used 3.4 vCPU-hours."]}}